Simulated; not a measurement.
{"material": "amorphous Al₀.₅B₀.₅O₁.₀₉N₀.₂₇ on GaN", "family": "amorphous insulators on GaN and silicon carbide", "design": {"channel": "GaN", "host": "B", "guest": "Al", "share": 0.5, "nitrogen": 0.2}, "what": "one periodic stack of amorphous Al₀.₅B₀.₅O₁.₀₉N₀.₂₇ and GaN(0001), with two interfaces", "formula": "Al30Ga120B30H18N138O72", "method": "Quenched from the melt with the learned potential PET-MAD, and partly relaxed in r²SCAN with the channel's inner planes held. The barriers use this stack's line-up, HSE06 edges for the channel, and dielectric-dependent PBE0 edges for the vibrating glass. The channel is two mirrored halves, whose backs are capped with hydrogen and face each other across a gap.", "check_against_measurements": {"summary": "Barriers for holes were compared with 18 photoemission values from three groups, mostly of simple oxides on GaN. A change of insulator within one group's values was 0.63 eV off, against 1.03 eV for predicting no change, but among the metal oxides alone it was hardly better than predicting no change. Barriers for electrons failed the same check (1.6 eV off, no better than no change), and oxynitrides, the interface's own dipole and the other properties are unchecked.", "properties": {"barrier for holes": {"bar": "missed, with an error in a change of 0.63 eV, where 0.5 was allowed and predicting no change gives 1.03", "least_change_taken_as_resolved": "0.65 eV"}}, "failed": {"barrier for electrons": "an error in a change of 1.63 eV, against a bar of 0.50 and 1.60 for predicting no change"}}, "known_limit": "Against 12 measured cases on GaN and SiC, ten of this method's conduction edges were within about 0.8 eV, as often high as low. MgO's was about 3 eV too low, and that of an oxide of Al and Ti 1.5 eV too high. So a change in the barrier for electrons between insulators was no better than predicting none.", "caveats": ["By our own rule, a cell is partly crystallised if its cations' strongest Bragg peak is over half a perfect crystal's. Glassy ones have 0.15 to 0.4 of it, and some lie between.", "The hybrid's gaps of these glasses can miss those of real films by about 2 eV either way. Silica's is 9.9 eV against a measured 8.9 (Afanas'ev and Stesmans, 2000), and MgO's barriers on GaN are 2.3 eV for holes and 0.1 for electrons, against a measured 1.2 and 2.8 (Supardan and colleagues, 2019)."], "against_photoemission": "This very pair wasn't compared. In the check's Al₂O₃ on GaN, the insulator's conduction edge over the channel's valence edge is 0.13 eV above the median of 3 series of measurements (whose values span 0.8 eV), and the barrier for holes is within 0.1 eV of the median of 2 series of measurements (whose values span 0.8 eV). In the check's Al₀.₆₄Ti₀.₃₆O₁.₆₈ on GaN, the insulator's conduction edge over the channel's valence edge is 1.55 eV above one group's measured value, and the barrier for holes is 0.66 eV above one group's measured value. Nitrogen moves the valence edge, and this design may miss by another amount.", "quench_ps": 13.8, "partly_crystallised": false, "strongest_bragg_peak_of_the_cations": 0.147, "barriers_ev": {"electrons": 2.593, "holes": 1.207}, "r2scan_gap_at_one_k_point_ev": 1.206, "largest_force_left_ev_angstrom": 0.105, "structure_from_learned_potential": {"lattice_angstrom": [[9.567, 5.524, 0.0], [-9.567, 5.524, 0.0], [0.0, 0.0, 47.394]], "sites_fractional": [["Ga", 0.0035, 0.4956, 0.5914], ["Ga", 0.166, 0.8312, 0.5915], ["Ga", 0.9955, 0.9945, 0.5891], ["Ga", 0.1762, 0.3517, 0.5948], ["Ga", 0.3259, 0.6609, 0.5937], ["Ga", 0.3272, 0.1892, 0.5928], ["Ga", 0.5055, 0.5045, 0.5905], ["Ga", 0.6609, 0.8325, 0.5893], ["Ga", 0.4988, 0.0089, 0.5921], ["Ga", 0.6696, 0.3387, 0.5934], ["Ga", 0.8305, 0.6635, 0.5877], ["Ga", 0.8373, 0.1645, 0.5914], ["N", 0.1665, 0.6695, 0.5777], ["N", 0.3295, 0.0105, 0.582], ["N", 0.1557, 0.1667, 0.5785], ["N", 0.3431, 0.5093, 0.5773], ["N", 0.4937, 0.8372, 0.5793], ["N", 0.5032, 0.3336, 0.578], ["N", 0.6684, 0.6716, 0.5766], ["N", 0.8295, 0.9969, 0.5773], ["N", 0.67, 0.1709, 0.5801], ["N", 0.8353, 0.4985, 0.5774], ["N", 0.0009, 0.8303, 0.5774], ["N", 0.9983, 0.3284, 0.5778], ["Ga", 0.1669, 0.6666, 0.537], ["Ga", 0.3326, 0.0018, 0.5382], ["Ga", 0.1656, 0.1677, 0.5374], ["Ga", 0.334, 0.5012, 0.5371], ["Ga", 0.4977, 0.8329, 0.5376], ["Ga", 0.5008, 0.3331, 0.5371], ["Ga", 0.666, 0.6669, 0.536], ["Ga", 0.8329, 0.0001, 0.5365], ["Ga", 0.6677, 0.168, 0.5378], ["Ga", 0.8337, 0.4987, 0.5367], ["Ga", 0.0006, 0.8329, 0.5363], ["Ga", 0.0006, 0.3327, 0.5372], ["N", 0.0, 0.5, 0.5237], ["N", 0.1667, 0.8333, 0.5237], ["N", 0.0, 0.0, 0.5237], ["N", 0.1667, 0.3333, 0.5237], ["N", 0.3333, 0.6667, 0.5237], ["N", 0.3333, 0.1667, 0.5237], ["N", 0.5, 0.5, 0.5237], ["N", 0.6667, 0.8333, 0.5237], ["N", 0.5, 0.0, 0.5237], ["N", 0.6667, 0.3333, 0.5237], ["N", 0.8333, 0.6667, 0.5237], ["N", 0.8333, 0.1667, 0.5237], ["Ga", 0.0, 0.5, 0.4824], ["Ga", 0.1667, 0.8333, 0.4824], ["Ga", 0.0, 0.0, 0.4824], ["Ga", 0.1667, 0.3333, 0.4824], ["Ga", 0.3333, 0.6667, 0.4824], ["Ga", 0.3333, 0.1667, 0.4824], ["Ga", 0.5, 0.5, 0.4824], ["Ga", 0.6667, 0.8333, 0.4824], ["Ga", 0.5, 0.0, 0.4824], ["Ga", 0.6667, 0.3333, 0.4824], ["Ga", 0.8333, 0.6667, 0.4824], ["Ga", 0.8333, 0.1667, 0.4824], ["N", 0.1667, 0.6667, 0.4689], ["N", 0.3333, 1.0, 0.4689], ["N", 0.1667, 0.1667, 0.4689], ["N", 0.3333, 0.5, 0.4689], ["N", 0.5, 0.8333, 0.4689], ["N", 0.5, 0.3333, 0.4689], ["N", 0.6667, 0.6667, 0.4689], ["N", 0.8333, 1.0, 0.4689], ["N", 0.6667, 0.1667, 0.4689], ["N", 0.8333, 0.5, 0.4689], ["N", 0.0, 0.8333, 0.4689], ["N", 1.0, 0.3333, 0.4689], ["Ga", 0.1667, 0.6667, 0.4276], ["Ga", 0.3333, 1.0, 0.4276], ["Ga", 0.1667, 0.1667, 0.4276], ["Ga", 0.3333, 0.5, 0.4276], ["Ga", 0.5, 0.8333, 0.4276], ["Ga", 0.5, 0.3333, 0.4276], ["Ga", 0.6667, 0.6667, 0.4276], ["Ga", 0.8333, 1.0, 0.4276], ["Ga", 0.6667, 0.1667, 0.4276], ["Ga", 0.8333, 0.5, 0.4276], ["Ga", 0.0, 0.8333, 0.4276], ["Ga", 1.0, 0.3333, 0.4276], ["N", 0.0, 0.5, 0.4141], ["N", 0.1667, 0.8333, 0.4141], ["N", 0.0, 0.0, 0.4141], ["N", 0.1667, 0.3333, 0.4141], ["N", 0.3333, 0.6667, 0.4141], ["N", 0.3333, 0.1667, 0.4141], ["N", 0.5, 0.5, 0.4141], ["N", 0.6667, 0.8333, 0.4141], ["N", 0.5, 0.0, 0.4141], ["N", 0.6667, 0.3333, 0.4141], ["N", 0.8333, 0.6667, 0.4141], ["N", 0.8333, 0.1667, 0.4141], ["Ga", 0.0, 0.5, 0.3728], ["Ga", 0.1667, 0.8333, 0.3728], ["Ga", 0.0, 0.0, 0.3728], ["Ga", 0.1667, 0.3333, 0.3728], ["Ga", 0.3333, 0.6667, 0.3728], ["Ga", 0.3333, 0.1667, 0.3728], ["Ga", 0.5, 0.5, 0.3728], ["Ga", 0.6667, 0.8333, 0.3728], ["Ga", 0.5, 0.0, 0.3728], ["Ga", 0.6667, 0.3333, 0.3728], ["Ga", 0.8333, 0.6667, 0.3728], ["Ga", 0.8333, 0.1667, 0.3728], ["N", 0.1667, 0.6667, 0.3593], ["N", 0.3333, 1.0, 0.3593], ["N", 0.1667, 0.1667, 0.3593], ["N", 0.3333, 0.5, 0.3593], ["N", 0.5, 0.8333, 0.3593], ["N", 0.5, 0.3333, 0.3593], ["N", 0.6667, 0.6667, 0.3593], ["N", 0.8333, 1.0, 0.3593], ["N", 0.6667, 0.1667, 0.3593], ["N", 0.8333, 0.5, 0.3593], ["N", 0.0, 0.8333, 0.3593], ["N", 1.0, 0.3333, 0.3593], ["H", 0.3333, 1.0, 0.3378], ["H", 0.1667, 0.1667, 0.3378], ["H", 0.3333, 0.5, 0.3378], ["H", 0.5, 0.8333, 0.3378], ["H", 0.6667, 0.6667, 0.3378], ["H", 0.6667, 0.1667, 0.3378], ["H", 0.8333, 0.5, 0.3378], ["H", 0.0, 0.8333, 0.3378], ["H", 1.0, 0.3333, 0.3378], ["Ga", 0.0061, 0.4962, 0.0], ["Ga", 0.1667, 0.8258, 0.0001], ["Ga", 0.9984, 0.9958, 0.9993], ["Ga", 0.1644, 0.3305, 0.0016], ["Ga", 0.3445, 0.6705, 0.9956], ["Ga", 0.3252, 0.158, 0.001], ["Ga", 0.5003, 0.4954, 0.0007], ["Ga", 0.6692, 0.827, 0.9991], ["Ga", 0.5068, 0.0102, 0.0011], ["Ga", 0.6715, 0.3344, 0.0009], ["Ga", 0.8346, 0.6664, 0.001], ["Ga", 0.8267, 0.1558, 0.9992], ["N", 0.1733, 0.6629, 0.0122], ["N", 0.3319, 0.995, 0.0136], ["N", 0.1649, 0.1648, 0.0141], ["N", 0.332, 0.4999, 0.0128], ["N", 0.5047, 0.8391, 0.0121], ["N", 0.4964, 0.3258, 0.0125], ["N", 0.6644, 0.6613, 0.0152], ["N", 0.832, 0.9938, 0.0136], ["N", 0.6708, 0.1686, 0.015], ["N", 0.8407, 0.5006, 0.0131], ["N", 0.0074, 0.8346, 0.0141], ["N", 0.9929, 0.3258, 0.0133], ["Ga", 0.1684, 0.6663, 0.0541], ["Ga", 0.3329, 0.9989, 0.0549], ["Ga", 0.166, 0.166, 0.055], ["Ga", 0.3334, 0.5011, 0.0542], ["Ga", 0.5007, 0.8336, 0.0538], ["Ga", 0.4995, 0.3327, 0.0545], ["Ga", 0.6665, 0.6667, 0.0552], ["Ga", 0.8329, 0.9988, 0.0545], ["Ga", 0.6676, 0.1667, 0.0553], ["Ga", 0.8348, 0.5007, 0.0546], ["Ga", 0.0013, 0.834, 0.0548], ["Ga", 0.9982, 0.332, 0.0547], ["N", 0.0, 0.5, 0.0683], ["N", 0.1667, 0.8333, 0.0683], ["N", 0.0, 0.0, 0.0683], ["N", 0.1667, 0.3333, 0.0683], ["N", 0.3333, 0.6667, 0.0683], ["N", 0.3333, 0.1667, 0.0683], ["N", 0.5, 0.5, 0.0683], ["N", 0.6667, 0.8333, 0.0683], ["N", 0.5, 0.0, 0.0683], ["N", 0.6667, 0.3333, 0.0683], ["N", 0.8333, 0.6667, 0.0683], ["N", 0.8333, 0.1667, 0.0683], ["Ga", 0.0, 0.5, 0.1096], ["Ga", 0.1667, 0.8333, 0.1096], ["Ga", 0.0, 0.0, 0.1096], ["Ga", 0.1667, 0.3333, 0.1096], ["Ga", 0.3333, 0.6667, 0.1096], ["Ga", 0.3333, 0.1667, 0.1096], ["Ga", 0.5, 0.5, 0.1096], ["Ga", 0.6667, 0.8333, 0.1096], ["Ga", 0.5, 0.0, 0.1096], ["Ga", 0.6667, 0.3333, 0.1096], ["Ga", 0.8333, 0.6667, 0.1096], ["Ga", 0.8333, 0.1667, 0.1096], ["N", 0.1667, 0.6667, 0.1231], ["N", 0.3333, 1.0, 0.1231], ["N", 0.1667, 0.1667, 0.1231], ["N", 0.3333, 0.5, 0.1231], ["N", 0.5, 0.8333, 0.1231], ["N", 0.5, 0.3333, 0.1231], ["N", 0.6667, 0.6667, 0.1231], ["N", 0.8333, 1.0, 0.1231], ["N", 0.6667, 0.1667, 0.1231], ["N", 0.8333, 0.5, 0.1231], ["N", 0.0, 0.8333, 0.1231], ["N", 1.0, 0.3333, 0.1231], ["Ga", 0.1667, 0.6667, 0.1644], ["Ga", 0.3333, 1.0, 0.1644], ["Ga", 0.1667, 0.1667, 0.1644], ["Ga", 0.3333, 0.5, 0.1644], ["Ga", 0.5, 0.8333, 0.1644], ["Ga", 0.5, 0.3333, 0.1644], ["Ga", 0.6667, 0.6667, 0.1644], ["Ga", 0.8333, 1.0, 0.1644], ["Ga", 0.6667, 0.1667, 0.1644], ["Ga", 0.8333, 0.5, 0.1644], ["Ga", 0.0, 0.8333, 0.1644], ["Ga", 1.0, 0.3333, 0.1644], ["N", 0.0, 0.5, 0.1779], ["N", 0.1667, 0.8333, 0.1779], ["N", 0.0, 0.0, 0.1779], ["N", 0.1667, 0.3333, 0.1779], ["N", 0.3333, 0.6667, 0.1779], ["N", 0.3333, 0.1667, 0.1779], ["N", 0.5, 0.5, 0.1779], ["N", 0.6667, 0.8333, 0.1779], ["N", 0.5, 0.0, 0.1779], ["N", 0.6667, 0.3333, 0.1779], ["N", 0.8333, 0.6667, 0.1779], ["N", 0.8333, 0.1667, 0.1779], ["Ga", 0.0, 0.5, 0.2192], ["Ga", 0.1667, 0.8333, 0.2192], ["Ga", 0.0, 0.0, 0.2192], ["Ga", 0.1667, 0.3333, 0.2192], ["Ga", 0.3333, 0.6667, 0.2192], ["Ga", 0.3333, 0.1667, 0.2192], ["Ga", 0.5, 0.5, 0.2192], ["Ga", 0.6667, 0.8333, 0.2192], ["Ga", 0.5, 0.0, 0.2192], ["Ga", 0.6667, 0.3333, 0.2192], ["Ga", 0.8333, 0.6667, 0.2192], ["Ga", 0.8333, 0.1667, 0.2192], ["N", 0.1667, 0.6667, 0.2327], ["N", 0.3333, 1.0, 0.2327], ["N", 0.1667, 0.1667, 0.2327], ["N", 0.3333, 0.5, 0.2327], ["N", 0.5, 0.8333, 0.2327], ["N", 0.5, 0.3333, 0.2327], ["N", 0.6667, 0.6667, 0.2327], ["N", 0.8333, 1.0, 0.2327], ["N", 0.6667, 0.1667, 0.2327], ["N", 0.8333, 0.5, 0.2327], ["N", 0.0, 0.8333, 0.2327], ["N", 1.0, 0.3333, 0.2327], ["H", 0.3333, 1.0, 0.2542], ["H", 0.1667, 0.1667, 0.2542], ["H", 0.3333, 0.5, 0.2542], ["H", 0.5, 0.8333, 0.2542], ["H", 0.6667, 0.6667, 0.2542], ["H", 0.6667, 0.1667, 0.2542], ["H", 0.8333, 0.5, 0.2542], ["H", 0.0, 0.8333, 0.2542], ["H", 1.0, 0.3333, 0.2542], ["O", 0.5209, 0.3197, 0.8308], ["B", 0.3996, 0.3131, 0.8392], ["B", 0.0795, 0.3844, 0.9481], ["B", 0.7261, 0.9883, 0.6914], ["O", 0.5144, 0.0211, 0.6329], ["O", 0.4291, 0.1757, 0.7899], ["O", 0.069, 0.6045, 0.86], ["O", 0.8922, 0.5193, 0.7638], ["Al", 0.2694, 0.8132, 0.7453], ["B", 0.2903, 0.6022, 0.8971], ["O", 0.3523, 0.5367, 0.8903], ["B", 0.4511, 0.5149, 0.8741], ["O", 0.1624, 0.4946, 0.6178], ["Al", 0.9664, 0.7851, 0.6419], ["O", 0.6872, 0.3292, 0.9631], ["B", 0.04, 0.6073, 0.8327], ["O", 0.3472, 0.4305, 0.6643], ["O", 0.9518, 0.5016, 0.6326], ["O", 0.7469, 0.0925, 0.7094], ["O", 0.1105, 0.3307, 0.7678], ["O", 0.1309, 0.6239, 0.6781], ["Al", 0.1586, 0.8088, 0.6825], ["Al", 0.5306, 0.0345, 0.906], ["B", 0.6208, 0.1322, 0.8497], ["O", 0.9266, 0.2901, 0.7996], ["B", 0.1299, 0.0664, 0.9475], ["O", 0.9499, 0.927, 0.6268], ["N", 0.0242, 0.4806, 0.7232], ["O", 0.3414, 0.1524, 0.6526], ["B", 0.5438, 0.8221, 0.9467], ["B", 0.5171, 0.6451, 0.9582], ["Al", 0.2878, 0.6747, 0.8031], ["O", 0.1622, 0.842, 0.7694], ["B", 0.5884, 0.8042, 0.8141], ["Al", 0.5129, 0.8626, 0.6441], ["O", 0.7698, 0.3548, 0.7312], ["B", 0.639, 0.6408, 0.7227], ["O", 0.1443, 0.1223, 0.9214], ["B", 0.9889, 0.2389, 0.7835], ["B", 0.9703, 0.7325, 0.9105], ["B", 0.6101, 0.2132, 0.9484], ["O", 0.3891, 0.3895, 0.8608], ["O", 0.8439, 0.6975, 0.9649], ["B", 0.5818, 0.5726, 0.7886], ["O", 0.6151, 0.2004, 0.9205], ["N", 0.5423, 0.5042, 0.6302], ["O", 0.9741, 0.6339, 0.9259], ["B", 0.8522, 0.2263, 0.6502], ["O", 0.0393, 0.0457, 0.8301], ["B", 0.0953, 0.6037, 0.7068], ["B", 0.7366, 0.0361, 0.937], ["B", 0.2669, 0.1779, 0.6725], ["N", 0.5842, 0.9405, 0.93], ["Al", 0.6809, 0.4019, 0.7634], ["B", 0.8247, 0.4094, 0.6444], ["N", 0.8262, 0.3108, 0.6664], ["Al", 0.386, 0.4303, 0.6994], ["O", 0.3477, 0.7277, 0.6338], ["N", 0.1383, 0.6929, 0.8115], ["O", 0.8006, 0.6457, 0.6287], ["O", 0.5512, 0.03, 0.8692], ["Al", 0.413, 0.6693, 0.7395], ["O", 0.255, 0.9452, 0.8111], ["N", 0.0034, 0.8148, 0.6781], ["Al", 0.1515, 0.615, 0.6407], ["O", 0.6728, 0.2999, 0.7953], ["O", 0.7241, 0.8997, 0.8178], ["O", 0.4975, 0.517, 0.9622], ["O", 0.3347, 0.2389, 0.6997], ["O", 0.5871, 0.9158, 0.6795], ["O", 0.9003, 0.5203, 0.8224], ["O", 0.51, 0.3138, 0.7463], ["N", 0.6978, 0.5595, 0.782], ["O", 0.2138, 0.8154, 0.9597], ["Al", 0.8752, 0.6194, 0.7935], ["O", 0.4579, 0.8247, 0.8175], ["Al", 0.8314, 0.9681, 0.643], ["O", 0.2217, 0.0786, 0.8625], ["O", 0.0098, 0.9897, 0.7242], ["O", 0.4961, 0.0873, 0.964], ["O", 0.3035, 0.3213, 0.6196], ["O", 0.5252, 0.1047, 0.8266], ["Al", 0.4345, 0.1802, 0.7211], ["O", 0.1182, 0.77, 0.6304], ["O", 0.5825, 0.7089, 0.7369], ["O", 0.7485, 0.2392, 0.8482], ["Al", 0.8404, 0.8248, 0.9452], ["N", 0.6915, 0.3884, 0.6343], ["O", 0.8344, 0.0419, 0.919], ["O", 0.983, 0.7974, 0.8035], ["N", 0.5423, 0.1498, 0.6951], ["N", 0.8668, 0.1451, 0.6318], ["O", 0.3047, 0.6891, 0.7656], ["B", 0.4028, 0.5426, 0.803], ["O", 0.1332, 0.1397, 0.6689], ["Al", 0.901, 0.8369, 0.7045], ["O", 0.5593, 0.5236, 0.7071], ["O", 0.7762, 0.1125, 0.9618], ["B", 0.9047, 0.4584, 0.7398], ["Al", 0.0132, 0.0986, 0.6955], ["B", 0.7107, 0.6938, 0.8624], ["Al", 0.1312, 0.6562, 0.9376], ["Al", 0.1258, 0.3984, 0.7342], ["O", 0.8926, 0.7943, 0.9119], ["O", 0.1396, 0.736, 0.7181], ["Al", 0.2269, 0.9603, 0.884], ["N", 0.6527, 0.7869, 0.9576], ["O", 0.3489, 0.9956, 0.9116], ["N", 0.992, 0.0018, 0.9595], ["N", 0.5433, 0.6664, 0.8043], ["O", 0.3382, 0.9199, 0.6772], ["B", 0.5351, 0.2279, 0.8108], ["O", 0.1198, 0.3048, 0.9637], ["Al", 0.4782, 0.9592, 0.7025], ["O", 0.0327, 0.3301, 0.9226], ["N", 0.2212, 0.6693, 0.9024], ["N", 0.4331, 0.4643, 0.783], ["B", 0.1602, 0.7173, 0.8778], ["O", 0.8269, 0.7657, 0.8496], ["B", 0.1311, 0.8154, 0.8005], ["Al", 0.3286, 0.9891, 0.9484], ["B", 0.6739, 0.5117, 0.6334], ["O", 0.0826, 0.7912, 0.8895], ["N", 0.4141, 0.6939, 0.9564], ["O", 0.2745, 0.8474, 0.8632], ["O", 0.3029, 0.5009, 0.7223], ["O", 0.2522, 0.0847, 0.962], ["Al", 0.0627, 0.1259, 0.7505], ["Al", 0.282, 0.0254, 0.7755], ["O", 0.3592, 0.0128, 0.74], ["O", 0.0848, 0.5056, 0.9599], ["Al", 0.4528, 0.0908, 0.66], ["O", 0.9437, 0.1013, 0.777], ["Al", 0.3796, 0.2914, 0.7747], ["O", 0.7796, 0.6961, 0.7221], ["Al", 0.3845, 0.9272, 0.834], ["Al", 0.8201, 0.3328, 0.8175], ["B", 0.3998, 0.417, 0.6395], ["O", 0.068, 0.2352, 0.7189], ["Al", 0.8868, 0.8949, 0.8228], ["O", 0.2746, 0.2295, 0.8243], ["Al", 0.7315, 0.2416, 0.701], ["B", 0.1718, 0.1126, 0.8393], ["N", 0.5877, 0.619, 0.8726], ["O", 0.4083, 0.814, 0.7236], ["Al", 0.0061, 0.1578, 0.9306], ["N", 0.8352, 0.9624, 0.682], ["O", 0.2852, 0.5262, 0.8146], ["O", 0.6582, 0.8572, 0.6292], ["O", 0.2242, 0.1436, 0.7622]]}, "structure_after_r2scan": {"lattice_angstrom": [[9.567, 5.524, 0.0], [-9.567, 5.524, 0.0], [0.0, 0.0, 47.394]], "sites_fractional": [["Ga", 0.0041, 0.4966, 0.5917], ["Ga", 0.1667, 0.8316, 0.5919], ["Ga", 0.9967, 0.9952, 0.5895], ["Ga", 0.1776, 0.3529, 0.5954], ["Ga", 0.327, 0.6617, 0.5942], ["Ga", 0.3281, 0.1898, 0.5933], ["Ga", 0.5061, 0.505, 0.591], ["Ga", 0.6618, 0.8336, 0.5899], ["Ga", 0.4998, 0.0091, 0.5926], ["Ga", 0.6699, 0.3387, 0.5935], ["Ga", 0.8316, 0.6643, 0.5883], ["Ga", 0.8387, 0.1655, 0.5919], ["N", 0.1675, 0.6698, 0.5778], ["N", 0.3305, 0.0107, 0.5821], ["N", 0.1567, 0.1672, 0.5786], ["N", 0.344, 0.51, 0.5775], ["N", 0.4949, 0.8379, 0.5794], ["N", 0.504, 0.3345, 0.5782], ["N", 0.6695, 0.6725, 0.577], ["N", 0.8306, 0.9978, 0.5776], ["N", 0.6708, 0.1713, 0.5802], ["N", 0.8358, 0.4995, 0.5776], ["N", 0.0016, 0.8307, 0.5776], ["N", 0.9997, 0.33, 0.5781], ["Ga", 0.1671, 0.6666, 0.5372], ["Ga", 0.3327, 0.002, 0.5384], ["Ga", 0.1657, 0.1678, 0.5376], ["Ga", 0.3342, 0.5014, 0.5373], ["Ga", 0.4979, 0.833, 0.5378], ["Ga", 0.5008, 0.3332, 0.5373], ["Ga", 0.6661, 0.6671, 0.5363], ["Ga", 0.833, 0.0002, 0.5367], ["Ga", 0.6678, 0.168, 0.538], ["Ga", 0.8338, 0.499, 0.5369], ["Ga", 0.0007, 0.8329, 0.5365], ["Ga", 0.0007, 0.3329, 0.5374], ["N", 0.0, 0.5, 0.5237], ["N", 0.1667, 0.8333, 0.5237], ["N", 0.0, 0.0, 0.5237], ["N", 0.1667, 0.3333, 0.5237], ["N", 0.3333, 0.6667, 0.5237], ["N", 0.3333, 0.1667, 0.5237], ["N", 0.5, 0.5, 0.5237], ["N", 0.6667, 0.8333, 0.5237], ["N", 0.5, 0.0, 0.5237], ["N", 0.6667, 0.3333, 0.5237], ["N", 0.8333, 0.6667, 0.5237], ["N", 0.8333, 0.1667, 0.5237], ["Ga", 0.0, 0.5, 0.4824], ["Ga", 0.1667, 0.8333, 0.4824], ["Ga", 0.0, 0.0, 0.4824], ["Ga", 0.1667, 0.3333, 0.4824], ["Ga", 0.3333, 0.6667, 0.4824], ["Ga", 0.3333, 0.1667, 0.4824], ["Ga", 0.5, 0.5, 0.4824], ["Ga", 0.6667, 0.8333, 0.4824], ["Ga", 0.5, 0.0, 0.4824], ["Ga", 0.6667, 0.3333, 0.4824], ["Ga", 0.8333, 0.6667, 0.4824], ["Ga", 0.8333, 0.1667, 0.4824], ["N", 0.1667, 0.6667, 0.4689], ["N", 0.3333, 1.0, 0.4689], ["N", 0.1667, 0.1667, 0.4689], ["N", 0.3333, 0.5, 0.4689], ["N", 0.5, 0.8333, 0.4689], ["N", 0.5, 0.3333, 0.4689], ["N", 0.6667, 0.6667, 0.4689], ["N", 0.8333, 1.0, 0.4689], ["N", 0.6667, 0.1667, 0.4689], ["N", 0.8333, 0.5, 0.4689], ["N", 0.0, 0.8333, 0.4689], ["N", 1.0, 0.3333, 0.4689], ["Ga", 0.1667, 0.6667, 0.4276], ["Ga", 0.3333, 1.0, 0.4276], ["Ga", 0.1667, 0.1667, 0.4276], ["Ga", 0.3333, 0.5, 0.4276], ["Ga", 0.5, 0.8333, 0.4276], ["Ga", 0.5, 0.3333, 0.4276], ["Ga", 0.6667, 0.6667, 0.4276], ["Ga", 0.8333, 1.0, 0.4276], ["Ga", 0.6667, 0.1667, 0.4276], ["Ga", 0.8333, 0.5, 0.4276], ["Ga", 0.0, 0.8333, 0.4276], ["Ga", 1.0, 0.3333, 0.4276], ["N", 0.0, 0.5, 0.4141], ["N", 0.1667, 0.8333, 0.4141], ["N", 0.0, 0.0, 0.4141], ["N", 0.1667, 0.3333, 0.4141], ["N", 0.3333, 0.6667, 0.4141], ["N", 0.3333, 0.1667, 0.4141], ["N", 0.5, 0.5, 0.4141], ["N", 0.6667, 0.8333, 0.4141], ["N", 0.5, 0.0, 0.4141], ["N", 0.6667, 0.3333, 0.4141], ["N", 0.8333, 0.6667, 0.4141], ["N", 0.8333, 0.1667, 0.4141], ["Ga", 0.0, 0.5, 0.3728], ["Ga", 0.1667, 0.8333, 0.3728], ["Ga", 0.0, 0.0, 0.3728], ["Ga", 0.1667, 0.3333, 0.3728], ["Ga", 0.3333, 0.6667, 0.3728], ["Ga", 0.3333, 0.1667, 0.3728], ["Ga", 0.5, 0.5, 0.3728], ["Ga", 0.6667, 0.8333, 0.3728], ["Ga", 0.5, 0.0, 0.3728], ["Ga", 0.6667, 0.3333, 0.3728], ["Ga", 0.8333, 0.6667, 0.3728], ["Ga", 0.8333, 0.1667, 0.3728], ["N", 0.1667, 0.6667, 0.3593], ["N", 0.3333, 1.0, 0.3593], ["N", 0.1667, 0.1667, 0.3593], ["N", 0.3333, 0.5, 0.3593], ["N", 0.5, 0.8333, 0.3593], ["N", 0.5, 0.3333, 0.3593], ["N", 0.6667, 0.6667, 0.3593], ["N", 0.8333, 1.0, 0.3593], ["N", 0.6667, 0.1667, 0.3593], ["N", 0.8333, 0.5, 0.3593], ["N", 0.0, 0.8333, 0.3593], ["N", 1.0, 0.3333, 0.3593], ["H", 0.3333, 1.0, 0.3378], ["H", 0.1667, 0.1667, 0.3378], ["H", 0.3333, 0.5, 0.3378], ["H", 0.5, 0.8333, 0.3378], ["H", 0.6667, 0.6667, 0.3378], ["H", 0.6667, 0.1667, 0.3378], ["H", 0.8333, 0.5, 0.3378], ["H", 0.0, 0.8333, 0.3378], ["H", 1.0, 0.3333, 0.3378], ["Ga", 0.0045, 0.4965, 0.0003], ["Ga", 0.1652, 0.8256, 0.0003], ["Ga", 0.9978, 0.9956, 0.9993], ["Ga", 0.1619, 0.3301, 0.0016], ["Ga", 0.3432, 0.6701, 0.9957], ["Ga", 0.3242, 0.1581, 0.0009], ["Ga", 0.4995, 0.4955, 0.0009], ["Ga", 0.6688, 0.8277, 0.9992], ["Ga", 0.5056, 0.0108, 0.0011], ["Ga", 0.67, 0.3343, 0.0008], ["Ga", 0.8334, 0.6669, 0.0012], ["Ga", 0.8255, 0.1559, 0.9994], ["N", 0.1725, 0.6631, 0.0124], ["N", 0.3307, 0.995, 0.0137], ["N", 0.164, 0.1653, 0.014], ["N", 0.3306, 0.4995, 0.0128], ["N", 0.504, 0.8394, 0.012], ["N", 0.4954, 0.3261, 0.0126], ["N", 0.6634, 0.662, 0.0153], ["N", 0.8316, 0.9942, 0.0137], ["N", 0.6696, 0.1689, 0.015], ["N", 0.8391, 0.5007, 0.0132], ["N", 0.0065, 0.8345, 0.0143], ["N", 0.9918, 0.3263, 0.0136], ["Ga", 0.1684, 0.6664, 0.0541], ["Ga", 0.3327, 0.999, 0.0549], ["Ga", 0.1658, 0.1661, 0.0549], ["Ga", 0.333, 0.501, 0.0541], ["Ga", 0.5007, 0.8339, 0.0538], ["Ga", 0.4993, 0.3326, 0.0545], ["Ga", 0.6665, 0.6668, 0.0553], ["Ga", 0.8328, 0.9989, 0.0545], ["Ga", 0.6675, 0.1668, 0.0553], ["Ga", 0.8346, 0.5006, 0.0545], ["Ga", 0.0013, 0.8341, 0.0548], ["Ga", 0.9979, 0.332, 0.0547], ["N", 0.0, 0.5, 0.0683], ["N", 0.1667, 0.8333, 0.0683], ["N", 0.0, 0.0, 0.0683], ["N", 0.1667, 0.3333, 0.0683], ["N", 0.3333, 0.6667, 0.0683], ["N", 0.3333, 0.1667, 0.0683], ["N", 0.5, 0.5, 0.0683], ["N", 0.6667, 0.8333, 0.0683], ["N", 0.5, 0.0, 0.0683], ["N", 0.6667, 0.3333, 0.0683], ["N", 0.8333, 0.6667, 0.0683], ["N", 0.8333, 0.1667, 0.0683], ["Ga", 0.0, 0.5, 0.1096], ["Ga", 0.1667, 0.8333, 0.1096], ["Ga", 0.0, 0.0, 0.1096], ["Ga", 0.1667, 0.3333, 0.1096], ["Ga", 0.3333, 0.6667, 0.1096], ["Ga", 0.3333, 0.1667, 0.1096], ["Ga", 0.5, 0.5, 0.1096], ["Ga", 0.6667, 0.8333, 0.1096], ["Ga", 0.5, 0.0, 0.1096], ["Ga", 0.6667, 0.3333, 0.1096], ["Ga", 0.8333, 0.6667, 0.1096], ["Ga", 0.8333, 0.1667, 0.1096], ["N", 0.1667, 0.6667, 0.1231], ["N", 0.3333, 1.0, 0.1231], ["N", 0.1667, 0.1667, 0.1231], ["N", 0.3333, 0.5, 0.1231], ["N", 0.5, 0.8333, 0.1231], ["N", 0.5, 0.3333, 0.1231], ["N", 0.6667, 0.6667, 0.1231], ["N", 0.8333, 1.0, 0.1231], ["N", 0.6667, 0.1667, 0.1231], ["N", 0.8333, 0.5, 0.1231], ["N", 0.0, 0.8333, 0.1231], ["N", 1.0, 0.3333, 0.1231], ["Ga", 0.1667, 0.6667, 0.1644], ["Ga", 0.3333, 1.0, 0.1644], ["Ga", 0.1667, 0.1667, 0.1644], ["Ga", 0.3333, 0.5, 0.1644], ["Ga", 0.5, 0.8333, 0.1644], ["Ga", 0.5, 0.3333, 0.1644], ["Ga", 0.6667, 0.6667, 0.1644], ["Ga", 0.8333, 1.0, 0.1644], ["Ga", 0.6667, 0.1667, 0.1644], ["Ga", 0.8333, 0.5, 0.1644], ["Ga", 0.0, 0.8333, 0.1644], ["Ga", 1.0, 0.3333, 0.1644], ["N", 0.0, 0.5, 0.1779], ["N", 0.1667, 0.8333, 0.1779], ["N", 0.0, 0.0, 0.1779], ["N", 0.1667, 0.3333, 0.1779], ["N", 0.3333, 0.6667, 0.1779], ["N", 0.3333, 0.1667, 0.1779], ["N", 0.5, 0.5, 0.1779], ["N", 0.6667, 0.8333, 0.1779], ["N", 0.5, 0.0, 0.1779], ["N", 0.6667, 0.3333, 0.1779], ["N", 0.8333, 0.6667, 0.1779], ["N", 0.8333, 0.1667, 0.1779], ["Ga", 0.0, 0.5, 0.2192], ["Ga", 0.1667, 0.8333, 0.2192], ["Ga", 0.0, 0.0, 0.2192], ["Ga", 0.1667, 0.3333, 0.2192], ["Ga", 0.3333, 0.6667, 0.2192], ["Ga", 0.3333, 0.1667, 0.2192], ["Ga", 0.5, 0.5, 0.2192], ["Ga", 0.6667, 0.8333, 0.2192], ["Ga", 0.5, 0.0, 0.2192], ["Ga", 0.6667, 0.3333, 0.2192], ["Ga", 0.8333, 0.6667, 0.2192], ["Ga", 0.8333, 0.1667, 0.2192], ["N", 0.1667, 0.6667, 0.2327], ["N", 0.3333, 1.0, 0.2327], ["N", 0.1667, 0.1667, 0.2327], ["N", 0.3333, 0.5, 0.2327], ["N", 0.5, 0.8333, 0.2327], ["N", 0.5, 0.3333, 0.2327], ["N", 0.6667, 0.6667, 0.2327], ["N", 0.8333, 1.0, 0.2327], ["N", 0.6667, 0.1667, 0.2327], ["N", 0.8333, 0.5, 0.2327], ["N", 0.0, 0.8333, 0.2327], ["N", 1.0, 0.3333, 0.2327], ["H", 0.3333, 1.0, 0.2542], ["H", 0.1667, 0.1667, 0.2542], ["H", 0.3333, 0.5, 0.2542], ["H", 0.5, 0.8333, 0.2542], ["H", 0.6667, 0.6667, 0.2542], ["H", 0.6667, 0.1667, 0.2542], ["H", 0.8333, 0.5, 0.2542], ["H", 0.0, 0.8333, 0.2542], ["H", 1.0, 0.3333, 0.2542], ["O", 0.5216, 0.3201, 0.8315], ["B", 0.4004, 0.3132, 0.8402], ["B", 0.0746, 0.3866, 0.9481], ["B", 0.7277, 0.989, 0.692], ["O", 0.5162, 0.0225, 0.6333], ["O", 0.4309, 0.18, 0.7901], ["O", 0.0696, 0.6007, 0.8603], ["O", 0.8976, 0.5239, 0.7641], ["Al", 0.2732, 0.8152, 0.7462], ["B", 0.2839, 0.5981, 0.8979], ["O", 0.3415, 0.5285, 0.8908], ["B", 0.4486, 0.5171, 0.8749], ["O", 0.166, 0.4963, 0.6184], ["Al", 0.9681, 0.7864, 0.6424], ["O", 0.6824, 0.3285, 0.9631], ["B", 0.0424, 0.6069, 0.8328], ["O", 0.3481, 0.4294, 0.6648], ["O", 0.9532, 0.4999, 0.6326], ["O", 0.7502, 0.0934, 0.7102], ["O", 0.1086, 0.3313, 0.768], ["O", 0.1354, 0.6273, 0.6785], ["Al", 0.1617, 0.811, 0.6833], ["Al", 0.5278, 0.0322, 0.906], ["B", 0.6212, 0.1355, 0.8498], ["O", 0.9251, 0.2881, 0.8005], ["B", 0.1279, 0.0686, 0.9476], ["O", 0.9509, 0.9279, 0.6271], ["N", 0.028, 0.4829, 0.7235], ["O", 0.3463, 0.1561, 0.6528], ["B", 0.5441, 0.8227, 0.9467], ["B", 0.518, 0.6455, 0.9584], ["Al", 0.2928, 0.6778, 0.804], ["O", 0.1672, 0.8455, 0.7701], ["B", 0.5921, 0.806, 0.8146], ["Al", 0.5149, 0.8651, 0.645], ["O", 0.7746, 0.3551, 0.7321], ["B", 0.6411, 0.6415, 0.7223], ["O", 0.1446, 0.1293, 0.922], ["B", 0.9874, 0.2386, 0.7839], ["B", 0.9675, 0.732, 0.91], ["B", 0.606, 0.2119, 0.9485], ["O", 0.3946, 0.3919, 0.8618], ["O", 0.8457, 0.699, 0.9652], ["B", 0.5846, 0.5759, 0.7882], ["O", 0.6129, 0.1979, 0.9207], ["N", 0.5434, 0.5037, 0.6308], ["O", 0.9685, 0.6324, 0.9258], ["B", 0.8574, 0.2306, 0.6507], ["O", 0.0382, 0.0425, 0.8325], ["B", 0.0991, 0.606, 0.7074], ["B", 0.7355, 0.0386, 0.9372], ["B", 0.2706, 0.1798, 0.6728], ["N", 0.5833, 0.9406, 0.9303], ["Al", 0.6856, 0.406, 0.764], ["B", 0.8263, 0.4094, 0.6446], ["N", 0.8296, 0.3133, 0.667], ["Al", 0.3878, 0.4304, 0.6999], ["O", 0.3502, 0.7307, 0.6341], ["N", 0.1414, 0.6934, 0.8121], ["O", 0.8024, 0.6467, 0.6292], ["O", 0.5455, 0.0315, 0.8689], ["Al", 0.416, 0.6707, 0.7402], ["O", 0.2597, 0.9463, 0.8121], ["N", 0.0058, 0.8152, 0.6786], ["Al", 0.1542, 0.6167, 0.6412], ["O", 0.6753, 0.3038, 0.7958], ["O", 0.7275, 0.9002, 0.8191], ["O", 0.4999, 0.5183, 0.9626], ["O", 0.3375, 0.2395, 0.7], ["O", 0.5881, 0.9178, 0.6802], ["O", 0.9024, 0.5218, 0.8226], ["O", 0.5159, 0.3177, 0.7462], ["N", 0.7016, 0.5638, 0.7821], ["O", 0.2091, 0.8147, 0.96], ["Al", 0.8771, 0.6224, 0.7941], ["O", 0.4624, 0.8268, 0.8186], ["Al", 0.8335, 0.9703, 0.6434], ["O", 0.2248, 0.0787, 0.864], ["O", 0.0112, 0.9893, 0.7248], ["O", 0.492, 0.0867, 0.9643], ["O", 0.3046, 0.3228, 0.6199], ["O", 0.5289, 0.1075, 0.8262], ["Al", 0.4394, 0.1828, 0.7214], ["O", 0.1177, 0.769, 0.6305], ["O", 0.585, 0.7099, 0.7364], ["O", 0.7496, 0.2416, 0.8492], ["Al", 0.8407, 0.8249, 0.9452], ["N", 0.6933, 0.3888, 0.6345], ["O", 0.8352, 0.0507, 0.9191], ["O", 0.9875, 0.7997, 0.8044], ["N", 0.5466, 0.1523, 0.6954], ["N", 0.8708, 0.1484, 0.6322], ["O", 0.3103, 0.6937, 0.7664], ["B", 0.4057, 0.5456, 0.8027], ["O", 0.1364, 0.1403, 0.6693], ["Al", 0.9043, 0.8362, 0.7054], ["O", 0.5617, 0.5248, 0.7065], ["O", 0.7722, 0.1125, 0.9623], ["B", 0.9091, 0.4614, 0.7405], ["Al", 0.0164, 0.0982, 0.6959], ["B", 0.7025, 0.6898, 0.8626], ["Al", 0.1252, 0.6554, 0.9377], ["Al", 0.1281, 0.3988, 0.7344], ["O", 0.893, 0.797, 0.9118], ["O", 0.1424, 0.738, 0.7188], ["Al", 0.2272, 0.9551, 0.8838], ["N", 0.6543, 0.7885, 0.9577], ["O", 0.3462, 0.9924, 0.912], ["N", 0.9907, 0.0014, 0.9596], ["N", 0.5463, 0.6697, 0.804], ["O", 0.3402, 0.9236, 0.6779], ["B", 0.5367, 0.2307, 0.8111], ["O", 0.1106, 0.3032, 0.9638], ["Al", 0.4789, 0.9618, 0.7038], ["O", 0.0331, 0.3372, 0.9222], ["N", 0.2176, 0.6682, 0.9033], ["N", 0.4352, 0.4667, 0.7826], ["B", 0.159, 0.7135, 0.878], ["O", 0.8193, 0.7538, 0.8493], ["B", 0.1348, 0.816, 0.8014], ["Al", 0.3245, 0.9885, 0.9485], ["B", 0.675, 0.5117, 0.6338], ["O", 0.08, 0.788, 0.8892], ["N", 0.4149, 0.6938, 0.9566], ["O", 0.2752, 0.8432, 0.8637], ["O", 0.3054, 0.5017, 0.7227], ["O", 0.2499, 0.0855, 0.9622], ["Al", 0.0648, 0.1271, 0.751], ["Al", 0.285, 0.0277, 0.7768], ["O", 0.3661, 0.015, 0.74], ["O", 0.0789, 0.506, 0.9605], ["Al", 0.4565, 0.0932, 0.6605], ["O", 0.944, 0.1012, 0.7772], ["Al", 0.3849, 0.2951, 0.7736], ["O", 0.7818, 0.6942, 0.7222], ["Al", 0.3909, 0.9299, 0.8352], ["Al", 0.8209, 0.3344, 0.8182], ["B", 0.4007, 0.417, 0.6401], ["O", 0.0711, 0.2353, 0.7192], ["Al", 0.8877, 0.8918, 0.8244], ["O", 0.2734, 0.2287, 0.8262], ["Al", 0.7352, 0.2426, 0.7018], ["B", 0.1722, 0.1121, 0.8411], ["N", 0.5822, 0.629, 0.8749], ["O", 0.4094, 0.8133, 0.7237], ["Al", 0.007, 0.1647, 0.9303], ["N", 0.8371, 0.9636, 0.6823], ["O", 0.2889, 0.528, 0.815], ["O", 0.66, 0.8605, 0.6296], ["O", 0.2272, 0.1456, 0.7623]]}, "definitions": "The barrier for holes is the channel's valence edge less the insulator's, and that for electrons is the insulator's conduction edge less the channel's. By our own rule, the glass's valence edge passes over one filled level for every 20 anions, which in oxides usually puts it 0.2 to 0.7 eV under the highest, and with nitrogen can put it further. Its conduction edge passes over up to as many empty levels that are spread over fewer than ten atoms.", "run_times": ["r²SCAN and HSE06 on the channel's crystal (4 atoms): 11 s on 16 vCPUs (Intel Xeon).", "melt, quench and vibrations of the glass with PET-MAD, 6 runs (132 atoms): 3,272 to 4,086 s each on 4 vCPUs (AMD EPYC).", "r²SCAN relaxation of the glass in the DFT code, 6 runs (132 atoms): 160 to 416 s each on 16 vCPUs (AMD EPYC, Intel Xeon).", "levels of the glass in the DFT code, once with HSE06 and twice with dielectric-dependent PBE0, 6 runs (132 atoms): 178 to 920 s each on 16 vCPUs (AMD EPYC, Intel Xeon).", "melt and quench of the insulator on the channel with PET-MAD, 10 runs (318 atoms): 920 to 4,682 s each on 16 vCPUs (AMD EPYC, Intel Xeon).", "r²SCAN relaxation of the stack in the DFT code, 10 runs (408 atoms): 345 to 1,339 s each on 16 vCPUs (AMD EPYC, Intel Xeon)."]}